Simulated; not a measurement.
{"material": "amorphous SiO₂/largely crystalline HfO₂ with an oxide layer of Ce, at 10.9×10¹⁴ cations/cm²", "family": "thinner and thicker dipole layers between amorphous silica and largely crystalline hafnia", "design": {"dopant": "Ce", "codopant": null, "share": 50, "cations": 12}, "added_cations_1e14_per_cm2": {"Ce": 10.88}, "method": "Learned potentials made this structure. NEP89 quenched the two films, and PET-MAD relaxed them, and then, with every mass set to 25 u, melted the middle of the stack at 5000 K, held it at 3200 K for 4.5 ps, cooled it to 1400 K in 9 ps and then to 100 K, and relaxed it. r²SCAN at 500 eV (PAW, Γ point, dipole correction) then relaxed it for up to 12 steps, towards 0.12 eV/Å. Atoms tagged 0 stayed where the potentials put them, and those tagged 2 moved as one body. The undoped stacks' and crystalline oxides' values were calculated beforehand in the DFT code, with the same PAW files. A threshold shift is the vacuum step of a blank, which is the same stack with a layer of HfO₂, less this stack's. The blank's layer has as many cations as this one. What HSE06 adds to the blank is taken from a blank with eight. No cell was tested for whether bonds still join the silica to the hafnia.", "check_against_measurements": "At this dose the method failed its check. With La, Al and Y, mean shifts from the blank were 0.37 V off, where predicting no shift gives 0.29, though the three came out in the measured order. From the stack with no layer, which wasn't the check's zero, they were 0.20 V off. The measured values were interpolated or scaled from other doses, and the other elements and quantities are unchecked at this one. No measured shift was compared for Ce.", "limits": "There is no silicon channel, gate metal or fixed charge, and the layer was put at the interface by hand. The potentials have no explicit long-range electrostatics. PET-MAD's energies favour large dipoles more than r²SCAN's do, so it probably exaggerates differences between layers. The slab's free faces can set its gap. The melt's height is fixed by an assumed volume for each oxide, which the added thickness mostly repeats.", "note": "This is one small glass. Its step scatters from glass to glass by 0.6 to 1.2 V, depending on the layer, so only the mean of many is a prediction. A state's shares are as the DFT code divides it among the atoms, and another division would give other shares.", "zero_of_the_shifts": "The blank only adds HfO₂ to HfO₂, which should shift nothing, yet its vacuum step lies 0.41 ± 0.05 V from that of the stack with no layer, for an unknown cause. So the zero of these shifts is unsure by about that much, and those from the blank were mostly more negative than the measured ones.", "threshold_shift_of_all_cells_V": {"mean": -0.742, "standard_error": 0.063, "cells": 125, "mean_from_the_stack_with_no_layer": -0.341}, "r2SCAN": {"vacuum_step_hafnia_less_silica_eV": -0.511, "slab_gap_eV": 0.807, "highest_filled_state_shares": {"Si": 0.0, "O": 0.94, "Hf": 0.05, "Ce": 0.0}, "lowest_empty_state_shares": {"Si": 0.0, "O": 0.04, "Hf": 0.0, "Ce": 0.96}, "threshold_shift_V": -1.243, "largest_force_left_eV_per_angstrom": 0.788, "dopants": {"Ce": {"effective_coordination_number": 5.11, "oxygen_bond_angstrom": 2.239, "share_of_its_oxygens_on_Si": 0.39, "share_of_its_oxygens_on_Hf": 0.28}}, "Si_O_Si_bridges": 41, "oxygens_on_one_Si": 14, "O_O_bonds": 0}, "structure_from_the_learned_potentials": {"cell_angstrom": [10.5, 10.5, 31.0], "elements": "Si O O O O O O O O O Si O Si O O Si Si Si O O O O Si O O O O O Si O O Si O O O Si Si O O O O O O O O Si O Si O O Si Si Si O Si Si Si Si O O Si O O Si O O O Si O O Si O O O Hf Hf Hf O O Hf Hf O O O O Hf O O O Hf O O Hf O O O Hf O O Hf Hf Hf O Hf O O O O Hf O Hf O O O Hf Hf O O O O Hf O Hf O Hf O O O O Hf O O O O O O O Hf O O O O Hf Hf O O O O O O Ce O Ce O O O O Ce O O Ce O Ce O Ce O O Ce Ce Ce Ce Ce O O Ce O O O O O", "tags": "101111111000101100001001001001001111110001001000101111111000110011000111211211111111222211121212121221211221222221112122212122121222112111211222111111111111111111111111111111111111", "positions_angstrom": [[8.139, 4.441, 12.95], [1.604, 3.578, 8.577], [8.954, 1.626, 9.695], [0.361, 2.976, 10.807], [6.787, 4.199, 13.831], [8.013, 9.755, 9.853], [7.252, 0.013, 12.454], [7.47, 5.569, 11.87], [5.427, 9.903, 10.676], [5.848, 6.997, 8.94], [1.526, 3.075, 7.044], [8.261, 9.441, 5.312], [9.504, 2.17, 11.14], [1.726, 1.472, 6.978], [9.676, 7.128, 11.732], [2.774, 1.962, 13.686], [8.939, 3.014, 5.959], [4.393, 4.19, 6.986], [9.164, 0.213, 7.436], [5.529, 4.785, 5.927], [3.966, 1.491, 9.714], [5.599, 0.946, 6.141], [9.341, 0.075, 5.818], [3.494, 0.671, 14.375], [7.541, 5.536, 7.497], [2.897, 3.779, 6.38], [5.231, 3.091, 11.399], [0.413, 10.182, 5.556], [8.28, 0.438, 8.756], [0.891, 8.012, 9.929], [4.138, 5.215, 8.218], [7.196, 8.347, 5.945], [0.894, 5.479, 10.372], [7.091, 8.062, 11.508], [3.187, 7.522, 8.636], [6.987, 9.648, 11.144], [2.1, 8.641, 9.074], [8.545, 3.184, 11.984], [1.435, 9.415, 7.796], [3.192, 10.084, 5.908], [8.231, 4.339, 5.255], [2.783, 0.784, 17.164], [5.116, 2.912, 7.681], [6.744, 0.899, 8.471], [8.406, 6.692, 9.641], [7.1, 5.345, 5.937], [7.702, 2.66, 6.982], [7.386, 6.855, 8.441], [3.126, 1.563, 12.124], [7.171, 6.848, 5.257], [1.394, 3.971, 10.12], [4.329, 6.485, 9.188], [3.814, 2.449, 10.985], [9.324, 5.176, 13.751], [4.272, 10.415, 9.681], [8.139, 6.891, 11.216], [0.346, 0.39, 13.287], [1.708, 10.411, 6.54], [7.702, 8.119, 7.474], [9.097, 1.572, 5.167], [5.087, 7.545, 17.842], [4.486, 6.505, 13.708], [4.488, 10.1, 8.137], [6.295, 1.896, 7.279], [2.919, 9.609, 10.119], [5.879, 1.05, 15.7], [5.653, 8.899, 5.962], [4.717, 10.113, 6.528], [10.487, 3.394, 6.47], [2.866, 3.766, 10.784], [0.711, 6.91, 11.098], [4.218, 6.225, 10.766], [4.716, 5.981, 25.833], [8.05, 9.668, 16.761], [5.274, 5.726, 20.436], [6.155, 9.484, 24.306], [0.031, 2.551, 20.513], [3.703, 6.087, 21.67], [7.328, 2.322, 18.27], [7.932, 0.761, 21.741], [2.464, 7.714, 21.76], [4.32, 0.977, 20.151], [3.687, 2.454, 22.249], [6.44, 5.933, 22.192], [2.274, 5.983, 25.782], [0.904, 2.483, 24.301], [9.967, 9.483, 25.833], [5.04, 0.734, 24.015], [10.227, 5.998, 18.382], [5.797, 2.466, 19.741], [10.138, 9.506, 18.425], [10.289, 7.733, 24.018], [5.371, 9.654, 20.307], [5.041, 7.732, 24.02], [1.443, 4.169, 20.161], [10.29, 4.234, 24.017], [10.433, 9.411, 20.468], [2.274, 2.484, 25.774], [6.321, 7.708, 20.268], [8.821, 4.232, 25.41], [6.158, 2.483, 24.311], [7.919, 4.196, 21.722], [9.967, 5.982, 25.833], [7.755, 7.706, 21.727], [9.383, 6.894, 16.087], [5.04, 4.232, 24.019], [2.316, 0.731, 23.819], [6.538, 2.442, 21.924], [0.906, 5.984, 24.307], [2.274, 9.487, 25.78], [3.568, 4.231, 25.407], [7.525, 2.486, 25.789], [7.568, 4.228, 23.826], [1.237, 7.722, 20.215], [2.738, 4.126, 21.738], [10.467, 5.921, 20.446], [7.568, 0.738, 23.826], [9.467, 0.779, 20.219], [7.567, 7.733, 23.825], [4.715, 9.482, 25.83], [3.568, 0.731, 25.404], [4.216, 3.941, 20.25], [6.155, 5.982, 24.309], [8.197, 4.476, 16.576], [3.569, 7.731, 25.408], [7.525, 9.486, 25.78], [6.425, 9.538, 22.161], [2.318, 4.234, 23.82], [1.232, 9.543, 22.125], [8.82, 7.732, 25.409], [9.969, 2.482, 25.83], [10.289, 0.732, 24.015], [9.051, 2.47, 22.018], [6.841, 0.529, 20.018], [4.716, 2.48, 25.833], [3.716, 9.302, 21.436], [8.962, 9.431, 21.902], [2.794, 0.819, 21.684], [7.525, 5.984, 25.782], [4.307, 7.486, 16.415], [1.189, 5.964, 22.173], [2.318, 7.732, 23.824], [0.905, 9.483, 24.305], [8.821, 0.732, 25.409], [2.091, 4.094, 16.965], [9.171, 7.721, 20.13], [4.944, 9.102, 18.35], [1.129, 5.914, 15.232], [1.158, 1.702, 13.893], [4.407, 6.476, 18.812], [10.227, 4.642, 16.733], [1.61, 1.1, 20.084], [3.172, 8.798, 13.012], [2.573, 8.565, 14.792], [0.03, 2.529, 18.246], [1.421, 9.872, 12.626], [9.883, 0.937, 12.092], [9.006, 0.972, 17.791], [8.014, 7.913, 14.151], [5.183, 4.942, 15.935], [8.816, 7.846, 17.862], [3.312, 3.488, 13.953], [10.203, 7.284, 14.181], [1.196, 2.516, 22.195], [6.578, 3.051, 16.281], [6.725, 4.352, 20.065], [9.92, 10.007, 14.297], [6.36, 6.948, 15.093], [3.185, 5.431, 15.631], [7.616, 10.34, 14.64], [4.898, 4.899, 12.418], [2.66, 2.47, 18.355], [1.587, 7.101, 12.429], [8.962, 6.021, 21.908], [4.184, 10.13, 16.105], [4.792, 2.716, 17.964], [6.636, 7.208, 17.386], [9.374, 4.206, 20.258], [8.433, 1.703, 15.807], [5.635, 9.038, 14.704]]}, "structure_after_r2SCAN": {"cell_angstrom": [10.5, 10.5, 31.0], "elements": "Si O O O O O O O O O Si O Si O O Si Si Si O O O O Si O O O O O Si O O Si O O O Si Si O O O O O O O O Si O Si O O Si Si Si O Si Si Si Si O O Si O O Si O O O Si O O Si O O O Hf Hf Hf O O Hf Hf O O O O Hf O O O Hf O O Hf O O O Hf O O Hf Hf Hf O Hf O O O O Hf O Hf O O O Hf Hf O O O O Hf O Hf O Hf O O O O Hf O O O O O O O Hf O O O O Hf Hf O O O O O O Ce O Ce O O O O Ce O O Ce O Ce O Ce O O Ce Ce Ce Ce Ce O O Ce O O O O O", "tags": "101111111000101100001001001001001111110001001000101111111000110011000111211211111111222211121212121221211221222221112122212122121222112111211222111111111111111111111111111111111111", "positions_angstrom": [[8.319, 4.325, 12.772], [1.604, 3.578, 8.577], [9.013, 1.556, 9.697], [0.465, 2.777, 10.849], [6.96, 4.345, 13.658], [8.006, 9.723, 9.834], [7.296, -0.238, 12.502], [7.744, 5.39, 11.586], [5.449, 9.792, 10.666], [5.848, 6.997, 8.94], [1.526, 3.075, 7.044], [8.261, 9.441, 5.312], [9.605, 1.964, 11.161], [1.726, 1.472, 6.978], [9.773, 7.137, 11.708], [2.766, 1.404, 13.836], [8.939, 3.014, 5.959], [4.393, 4.19, 6.986], [9.164, 0.213, 7.436], [5.529, 4.785, 5.927], [4.032, 1.443, 9.863], [5.599, 0.946, 6.141], [9.341, 0.075, 5.818], [3.577, 0.033, 14.208], [7.541, 5.536, 7.497], [2.897, 3.779, 6.38], [5.17, 2.95, 11.714], [0.413, 10.182, 5.556], [8.28, 0.438, 8.756], [1.022, 7.852, 9.901], [4.138, 5.215, 8.218], [7.196, 8.347, 5.945], [0.81, 5.321, 10.384], [7.111, 7.899, 11.44], [3.226, 7.572, 8.458], [7.004, 9.525, 11.128], [2.132, 8.619, 9.032], [8.592, 2.94, 11.985], [1.435, 9.415, 7.796], [3.192, 10.084, 5.908], [8.231, 4.339, 5.255], [2.871, 0.27, 17.153], [5.116, 2.912, 7.681], [6.744, 0.899, 8.471], [8.513, 6.751, 9.548], [7.1, 5.345, 5.937], [7.702, 2.66, 6.982], [7.386, 6.855, 8.441], [2.971, 1.46, 12.219], [7.171, 6.848, 5.257], [1.414, 3.851, 10.149], [4.299, 6.543, 9.106], [3.771, 2.35, 11.167], [9.609, 4.926, 13.491], [4.301, 10.372, 9.702], [8.289, 6.85, 11.135], [0.351, -0.061, 13.22], [1.708, 10.411, 6.54], [7.702, 8.119, 7.474], [9.097, 1.572, 5.167], [5.152, 6.973, 17.835], [4.591, 6.004, 13.644], [4.488, 10.1, 8.137], [6.295, 1.896, 7.279], [2.94, 9.561, 10.095], [5.887, 0.439, 15.781], [5.653, 8.899, 5.962], [4.717, 10.113, 6.528], [10.487, 3.394, 6.47], [2.901, 3.688, 10.802], [0.771, 6.774, 11.077], [4.124, 6.315, 10.682], [4.834, 5.429, 25.87], [8.186, 9.082, 16.791], [5.389, 5.177, 20.475], [6.273, 8.932, 24.343], [0.119, 1.988, 20.568], [3.815, 5.546, 21.689], [7.429, 1.732, 18.329], [8.018, 0.211, 21.775], [2.571, 7.158, 21.811], [4.349, 0.433, 20.126], [3.778, 1.875, 22.251], [6.565, 5.384, 22.214], [2.392, 5.431, 25.819], [1.022, 1.932, 24.338], [10.085, 8.931, 25.87], [5.158, 0.182, 24.052], [10.317, 5.509, 18.439], [5.886, 1.907, 19.834], [10.254, 8.967, 18.441], [10.407, 7.182, 24.055], [5.443, 9.088, 20.335], [5.159, 7.18, 24.057], [1.592, 3.519, 20.165], [10.408, 3.682, 24.054], [10.577, 8.941, 20.491], [2.392, 1.932, 25.811], [6.417, 7.171, 20.296], [8.938, 3.68, 25.447], [6.276, 1.931, 24.348], [8.028, 3.669, 21.76], [10.085, 5.431, 25.87], [7.858, 7.193, 21.761], [9.466, 6.359, 16.107], [5.158, 3.68, 24.056], [2.434, 0.179, 23.856], [6.636, 1.91, 21.943], [1.023, 5.432, 24.344], [2.392, 8.935, 25.817], [3.686, 3.679, 25.444], [7.643, 1.934, 25.826], [7.686, 3.677, 23.863], [1.333, 7.202, 20.266], [2.853, 3.562, 21.774], [10.548, 5.431, 20.511], [7.686, 0.187, 23.863], [9.491, 0.261, 20.192], [7.685, 7.181, 23.862], [4.833, 8.93, 25.867], [3.686, 0.18, 25.442], [4.338, 3.384, 20.301], [6.272, 5.43, 24.346], [8.361, 3.841, 16.506], [3.687, 7.18, 25.445], [7.643, 8.935, 25.817], [6.533, 8.986, 22.181], [2.436, 3.683, 23.858], [1.344, 8.989, 22.179], [8.937, 7.181, 25.446], [10.086, 1.93, 25.867], [10.407, 0.181, 24.052], [9.149, 1.92, 22.054], [6.874, -0.019, 20.084], [4.834, 1.929, 25.87], [3.817, 8.749, 21.484], [9.096, 8.922, 21.932], [2.864, 0.24, 21.728], [7.643, 5.432, 25.819], [4.346, 6.897, 16.422], [1.309, 5.398, 22.183], [2.435, 7.181, 23.861], [1.023, 8.931, 24.342], [8.938, 0.181, 25.446], [2.178, 3.605, 17.091], [9.272, 7.214, 20.171], [5.002, 8.527, 18.352], [1.248, 5.391, 15.291], [1.16, 1.103, 14.07], [4.536, 5.883, 18.824], [10.375, 4.126, 16.817], [1.601, 0.399, 20.146], [3.199, 8.445, 12.99], [2.563, 8.09, 14.768], [0.178, 1.986, 18.243], [1.442, 9.497, 12.487], [9.964, 0.696, 12.074], [9.168, 0.42, 17.775], [8.104, 7.342, 14.126], [5.406, 4.404, 15.912], [8.906, 7.311, 17.92], [3.235, 2.804, 14.471], [10.361, 6.877, 14.244], [1.3, 1.944, 22.219], [6.6, 2.467, 16.449], [6.848, 3.804, 20.088], [9.93, 9.466, 14.14], [6.533, 6.294, 15.136], [3.293, 4.787, 15.643], [7.622, 9.785, 14.681], [5.216, 4.984, 12.082], [2.74, 1.914, 18.426], [1.656, 6.801, 12.412], [9.074, 5.504, 21.957], [4.242, 9.527, 16.129], [4.911, 2.228, 18.003], [6.713, 6.651, 17.404], [9.515, 3.68, 20.316], [8.458, 1.072, 15.82], [5.755, 8.456, 14.789]]}, "run_times": ["melt and quench of 2 cells with the learned potential PET-MAD, 64 runs (180 atoms): 2,544 to 5,465 s each on 4 vCPUs (AMD EPYC, Intel Xeon).", "r²SCAN relaxation, 127 runs (180 atoms): 558 to 12,392 s each on 16 vCPUs (AMD EPYC, Intel Xeon).", "HSE06 single point, 4 runs (180 atoms): 775 to 987 s each on 16 vCPUs (AMD EPYC, Intel Xeon)."]}